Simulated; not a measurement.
{"formula": "Sr3AlSb3", "space_group": "Cmce", "property": "Bader charges", "method": {"name": "r²SCAN+rVV10, with Bader's analysis of the density", "program": "our DFT code", "known_error": "In our tests on over 100 crystals, our DFT code's and VASP's mean charges of an element differed by 0.01 e in the median, and by about 0.3 e at most, in perchlorates, where our DFT code's match a calculation with all the electrons."}, "notes": ["A Bader charge is not an oxidation state: in a salt it's usually smaller, and in an alloy it also counts how the atoms share the space.", "Our own script averages the atoms' charges, and gives any maximum of the density on a bond between two like atoms of a non-metal or metalloid to those atoms.", "The values leave out spin–orbit coupling.", "The remaining notes are on the crystal's structure and ground state.", "Without spin–orbit coupling, a narrow gap in r²SCAN+rVV10 of a compound of Sb, Te, Hg or Tl can be too wide as well as too narrow.", "With spin–orbit coupling a gap in r²SCAN+rVV10 is usually too narrow, so it needn't be nearer the real one than the gap without."], "caution": "The crystal's structure or ground state is in some doubt; see the notes after the results.", "structure": {"cell": {"a": 20.419, "b": 6.906, "c": 13.525}, "sites": [["Sr", "8f", 0, 0.1888, 0.1466], ["Sr", "16g", 0.1758, 0.1968, 0.8702], ["Al", "8d", 0.4138, 0, 0], ["Sb", "8f", 0, 0.2126, 0.3929], ["Sb", "16g", 0.1605, 0.2114, 0.6223]], "relaxed_in": "r²SCAN+rVV10", "starting_structure": "a calculated one from the Materials Project"}, "values": {"mean_charges_e": {"Sr": 1.42, "Al": 1.59, "Sb": -1.95}, "mean_basin_volumes_Å3": {"Sr": 21.8, "Al": 10.1, "Sb": 54.4}}, "ground_state": {"method": "r²SCAN+rVV10", "program": "our DFT code", "energy_above_hull_meV_per_atom": 0, "magnetic_order": "none"}, "notes_on_the_results": {"notes": ["The remaining notes are on the crystal's structure and ground state.", "The ground state's band edges weren't searched for again with spin–orbit coupling, so its gap with that may be too wide."]}, "run_times": {"this_property": ["Our DFT code, r²SCAN+rVV10 single point with Bader charges (28 atoms, 48 k-points): 36 s on 16 vCPUs (AMD EPYC)."]}}